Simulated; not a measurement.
{"formula": "RbBe2CrF8", "space_group": "R-3", "property": "Bader charges", "method": {"name": "r²SCAN+U (U = 1 eV on Cr), with Bader's analysis of the density", "program": "our DFT code", "known_error": "In our tests on over 100 crystals, our DFT code's and VASP's mean charges of an element differed by 0.01 e in the median, and by about 0.3 e at most, in perchlorates, where our DFT code's match a calculation with all the electrons."}, "notes": ["Sites are numbered by element in the order of the structure's list, and are given only where an element's atoms differ by 0.05 e or more.", "A Bader charge is not an oxidation state: in a salt it's usually smaller, and in an alloy it also counts how the atoms share the space.", "Our own script averages the atoms' charges, and gives any maximum of the density on a bond between two like atoms of a non-metal or metalloid to those atoms.", "The remaining notes are on the crystal's structure and ground state.", "In our tests on five chlorides and bromides, the gap in r²SCAN with a U was up to 1.5 eV too narrow. We have tested no fluoride, whose gap may be several eV too narrow.", "r²SCAN+U can choose the wrong magnetic order, or give one to a crystal that really has none."], "caution": "The crystal's structure or ground state is in some doubt; see the notes after the results.", "values": {"mean_charges_e": {"Rb": 0.93, "Be": 1.78, "Cr": 2.11, "F": -0.83}, "charges_of_unlike_sites_e": {"F1": -0.89, "F2": -0.8}, "mean_basin_volumes_Å3": {"Rb": 27.2, "Be": 1.3, "Cr": 7.4, "F": 15.1}}, "structure": {"cell": {"a": 4.778, "c": 24.465}, "sites": [["Rb", "3a", 0, 0, 0], ["Be", "6c", 0, 0, 0.236], ["Cr", "3b", 0, 0, 0.5], ["F", "6c", 0, 0, 0.2966], ["F", "18f", 0.0099, 0.3782, 0.8795]], "relaxed_in": "r²SCAN+U (U = 1 eV on Cr)", "starting_structure": "a calculated one from the Alexandria database"}, "ground_state": {"method": "r²SCAN+U", "program": "our DFT code", "energy_above_hull_meV_per_atom": 6, "magnetic_order": "ferromagnetic", "kind_of_order_is_decided_in_this_method": false}, "notes_on_the_results": {"notes": ["The basins leave out 2% of the cell, where the density is under 0.001 electrons per bohr³.", "The remaining notes are on the crystal's structure and ground state.", "The magnetic order is undecided, since the lowest states are too close to rank with confidence."]}, "run_times": {"this_property": ["Our DFT code, r²SCAN+U single point with Bader charges (12 atoms, 256 k-points, spin-polarised): 17 s on 16 vCPUs (Intel Xeon)."]}}